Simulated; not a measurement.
{"formula": "La5Pt2Sn", "space_group": "I4/mcm", "property": "magnetic moments under pressure", "method": {"name": "r²SCAN, from cells of slightly less and more volume with the shape and atoms relaxed, at 0 K", "program": "dft", "known_error": "In our tests of r²SCAN on three strongly magnetic metals, the net moment's fall with pressure was within 12% of the measured one in two of them, but three times too small in YFe₂, and in 29 crystals whose d ln m/d ln V was 1 or more, another meta-GGA found no magnetic order in half, and typically differed by a factor of two in the rest."}, "notes": ["The values leave out spin–orbit coupling."], "caution": "Some of these results are doubtful; see the notes after them.", "structure": {"cell": {"a": 8.261, "c": 14.054}, "sites": [["La", "4c", 0, 0, 0], ["La", "16l", 0.1587, 0.6587, 0.1371], ["Pt", "8h", 0.362, 0.862, 0], ["Sn", "4a", 0, 0, 0.25]], "relaxed_in": "r²SCAN", "starting_structure": "a calculated one from the Alexandria database"}, "values": {"log_moment_slope_with_log_volume": null, "hydrostatic_bulk_modulus_GPa": 52.7}, "ground_state": {"method": "r²SCAN", "program": "dft", "energy_above_hull_meV_per_atom": 10, "magnetic_order": "ferromagnetic"}, "notes_on_the_results": {"notes": ["With 2% less and more volume (steps of 0.02 in ln V), and the shape and atoms relaxed, in the same magnetic order, the pressure changes by +1.09 and −1.01 GPa, which is a bulk modulus of 52.7 GPa. Each 1% of volume changes a by 0.25% and c by 0.50%.", "The integral of the spin density's size, which is 0.13 μB per atom, changes by −4.23% when squeezed and by +2.50% when stretched. Those make no single slope, as where the spin state changes. The squeezed side alone gives a d ln m/d ln V of 2.12 and the stretched side 1.25, and neither counts as a result.", "The remaining notes are on the crystal's structure and ground state.", "DFT often gives a metal weak moments that the real one lacks, so this one's may not be real."]}, "run_times": {"this_property": ["r²SCAN relaxation in a fixed cell, 7 runs (16 atoms, 200 k-points, spin-polarised): from 49 s (2 steps) to 1.8 min (3 steps) on 16 vCPUs, summing to 8.9 min."]}}